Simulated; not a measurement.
{"material": "amorphous Ni₅₄N₂₇Zr₁₉", "nominal_atomic_percent": {"N": 27.0, "Ni": 54.0, "Zr": 19.0}, "how_its_cells_were_made": "The learned potential PET-MAD-S 1.6 cooled 6 melts of about 100 atoms (starting temperature 2800 to 3300 K) at 62 to 74 K/ps, with its pressure corrected to DFT's, to 45% of their starting temperature, and then to 300 K in a few ps. VASP, in r²SCAN at one k-point, without spin, then relaxed each glass's atoms and volume at 0 K. Springs keep nitrogen atoms from pairing while a cell is hot, so a real melt might lose that nitrogen as gas. So fast a quench leaves more disorder than a real glass has, and the composition may really crystallise or unmix.", "caution": "Some of these results are doubtful; see the notes after them.", "cell": "Number 1 of 6. One cell's values scatter about the glass's.", "atoms_in_the_cell": {"N": 26, "Ni": 53, "Zr": 19}, "structure": {"method": "A learned potential's quench, relaxed in r²SCAN by VASP.", "cubic_cell_side_angstrom": 10.486, "positions_angstrom": {"N": [[8.63, 2.5, 9.67], [5.81, 2.92, 9.81], [6.29, 8.95, 6.36], [8.3, 10.06, 9.04], [9.38, 10.29, 1.42], [5.59, 9.45, 9.39], [7.49, 1.43, 6.29], [0.49, 8.26, 7.27], [0.83, 2.71, 1.45], [1.57, 8.1, 1.39], [8.47, 8.31, 3.43], [9.06, 6.77, 5.82], [3.89, 0.34, 2.68], [5.18, 2.19, 4.5], [3.2, 0.34, 10.02], [4.33, 5.76, 1.28], [7.06, 8.31, 0.95], [7.07, 4.08, 7.38], [6.29, 0.61, 1.04], [5.99, 6.18, 9.43], [1.48, 8.35, 4.24], [7.84, 1.64, 3.35], [3.8, 2.86, 1.14], [4.78, 1.16, 7.77], [10.19, 0.18, 5.96], [9.2, 7.19, 9.62]], "Ni": [[6.22, 4.81, 2.79], [4.08, 5.64, 3.15], [1.83, 5.1, 9.05], [1.0, 7.1, 2.88], [8.09, 5.31, 1.38], [5.12, 4.2, 0.63], [5.87, 5.87, 4.87], [3.12, 9.83, 5.65], [10.21, 3.94, 6.57], [0.13, 1.67, 7.02], [10.01, 5.6, 10.4], [1.5, 6.83, 0.13], [0.04, 5.86, 4.93], [9.58, 3.36, 0.74], [6.95, 8.73, 4.62], [4.8, 9.65, 3.75], [1.66, 5.22, 6.57], [7.44, 7.55, 6.55], [8.27, 2.55, 7.57], [1.74, 8.11, 8.61], [10.22, 5.04, 2.5], [2.29, 9.83, 3.4], [3.96, 6.23, 9.91], [8.66, 0.11, 7.23], [1.25, 2.98, 10.12], [8.09, 3.4, 2.66], [2.42, 9.2, 0.14], [1.1, 9.98, 7.1], [1.0, 0.92, 4.79], [3.22, 7.72, 4.01], [1.64, 3.13, 7.87], [5.52, 7.52, 3.12], [3.57, 5.94, 5.49], [3.33, 7.39, 1.63], [9.77, 3.62, 4.39], [9.72, 8.89, 8.58], [4.35, 3.86, 4.77], [1.5, 2.91, 3.31], [3.18, 6.56, 7.71], [4.81, 8.02, 5.85], [5.98, 6.64, 0.97], [3.05, 1.47, 6.81], [8.11, 5.24, 6.38], [1.96, 5.06, 4.0], [3.61, 4.1, 7.11], [0.62, 9.64, 1.65], [8.89, 1.06, 4.96], [1.92, 7.74, 6.05], [1.68, 0.85, 8.92], [5.74, 2.8, 7.57], [3.37, 1.49, 4.28], [9.98, 3.65, 8.83], [1.84, 3.1, 5.52]], "Zr": [[7.56, 10.12, 2.52], [9.18, 7.88, 1.22], [7.03, 3.16, 5.06], [5.62, 0.5, 5.88], [3.88, 9.71, 8.28], [10.09, 6.39, 7.77], [5.59, 5.71, 7.44], [7.38, 4.26, 9.58], [5.04, 9.4, 0.91], [5.39, 2.03, 2.37], [8.2, 6.24, 3.84], [7.15, 8.04, 9.29], [6.64, 0.88, 9.45], [9.98, 1.49, 2.65], [2.38, 4.52, 1.34], [9.97, 8.65, 5.04], [9.8, 0.78, 9.94], [3.79, 2.45, 9.36], [2.46, 1.21, 1.37]]}}, "density": {"method": "The volume that VASP's r²SCAN gave after the learned potential's quench.", "known_error": "Against 31 measured amorphous metals it was 3% high on average, and its root-mean-square error in a change was 9%.", "g_per_cm3": 7.5}, "resistivity": {"method": "Calculated by the Kubo–Greenwood formula, in r²SCAN without spin, by our plane-wave PAW DFT code, at 500 eV on a shifted 3×3×3 mesh. The formula's delta function is broadened to a half-width of 0.1 eV at 1/e of its height. The conductivity is averaged over the axes. The structure is VASP's relaxed one, with no thermal motion, so the temperature enters only by the Fermi function. Spin–orbit coupling, localisation beyond the cell, and a real sample's impurities, voids and surfaces are left out.", "known_error": "It narrowly missed our bar on 93 measured amorphous metals with under 40% of Mn, Fe and Co. It was about 10% low on average, and the root-mean-square error of the logarithm was 26% (32% among films), against 53% for one constant. By a split made afterwards, the 71 that are based on transition metals give 21% against 28%, with 83% of clearly different pairs in the right order, where our bar is 85%. All ten that measure over 300 µΩ cm came out at 0.4 to 0.7 of that. Only one of the 93 held nitrogen, and none was a boride or phosphide of an early transition metal.", "cautions": ["Some of these results are doubtful; see the notes after them."], "at_300_k_microohm_cm": 268.0, "at_other_broadenings_microohm_cm": {"0.05 eV": 266.0, "0.2 eV": 246.0, "0.4 eV": 222.0}, "notes_on_the_results": {"cautions": ["In this cell, the program found no broadening at which the conductivity is level at 300 K.", "The ten checked alloys that were calculated at over 200 µΩ cm came out at 0.5 to 1.4 of their measured values, and mostly too low."]}}, "density_of_states": {"method": "Our sums over the same levels, in r²SCAN without spin, by our plane-wave PAW DFT code, each broadened by exp(−x²/s²) with s = 0.15 eV, and counting both spins.", "known_error": "It wasn't checked against measurements. A measured Sommerfeld coefficient is larger than the bare one, by the electrons' coupling to vibrations and spins.", "at_the_fermi_level_per_ev_and_atom": 0.71}, "notes_on_the_results": {"caution": ["Some or all of this alloy's cells have partly unmixed, into domains about as wide as a cell. So the values can depend on the cell's size, and needn't be a uniform glass's."]}, "run_times": ["r²SCAN ground state and Kubo–Greenwood sums in our DFT code (98 atoms): 158 s on 16 vCPUs (AMD EPYC)."]}